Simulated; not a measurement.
{"formula": "RbLiSnO2", "space_group": "C2/m", "property": "orbital make-up of the electronic states", "method": {"name": "r²SCAN+rVV10, with Löwdin's projections of the states", "program": "our DFT code", "known_error": "In our tests on 61 crystals, our DFT code and VASP agreed within 0.05 eV on a centre and 1 point on a share nine times in ten, but another choice of orbitals often changes a share by 10 to 60% of itself, and typically moves a centre by 0.1 eV, or by 0.3 for an early metal's d and 0.7 for a metal's p."}, "notes": ["Our DFT code projects the states on free atoms' orbitals, made orthogonal by Löwdin's method, and our own script averages over energy, so counts and shares are approximate.", "A shell's centre is the mean energy of the middle 80% of its filled states, over all its element's atoms, and its marks are the means around their 10% and 90% points. Its count includes its share of the bonds, so a formally empty shell has one too.", "What a shell has below the lowest energy that is counted, as in the 2s bands of N, O and F, is left out, so its count can be short.", "Energies are from the valence-band top, and states are counted down to −12 eV, or −17 for Rb 4p and Sn 5s. A shell may have gaps between its marks, so its centre is a mean and needn't be a level. Weight in a distant band can pull a mark far out, and the centre too.", "The shares of the highest filled and the lowest empty state are means over any states that are degenerate with them. Those within 0.3 eV can differ, since a flatter band nearby can outweigh that state.", "The rest of the states lies in shells that aren't named, such as most elements' outer s, or in no orbital, as between the atoms. Most metals' empty p shells aren't projected on, so their neighbours' counts and shares take in part of that weight.", "These states are calculated without spin–orbit coupling, which would split Rb 4p and Sn 5p.", "The remaining notes are on the crystal's structure and ground state.", "The gap in r²SCAN+rVV10 is typically 20 to 30% too narrow, by our tests."], "structure": {"cell": {"a": 14.32, "b": 3.36, "c": 9.834, "beta": 129.39}, "sites": [["Rb", "4i", 0.0014, 0, 0.1925], ["Li", "4i", 0.2549, 0, 0.9232], ["Sn", "4i", 0.2993, 0, 0.3407], ["O", "4i", 0.32, 0, 0.7974], ["O", "4i", 0.3276, 0, 0.1638]], "relaxed_in": "r²SCAN+rVV10", "starting_structure": "a calculated one, made by putting other elements into a structure from the Materials Project or the Crystallography Open Database and relaxing it with the learned potential PET-OMat"}, "values": {"filled_shells": {"Rb 4p": {"electrons_per_atom": 5.9, "centre_eV": -10.65, "lower_mark_eV": -11.1, "upper_mark_eV": -10.2}, "Sn 5s": {"electrons_per_atom": 1.4, "centre_eV": -4.5, "lower_mark_eV": -6.3, "upper_mark_eV": -0.2}, "Sn 5p": {"electrons_per_atom": 1.4, "centre_eV": -2.29, "lower_mark_eV": -4.3, "upper_mark_eV": -0.2}, "O 2p": {"electrons_per_atom": 5.2, "centre_eV": -2.27, "lower_mark_eV": -4.6, "upper_mark_eV": -0.9}}, "shares_within_0.3_eV_of_the_valence_band_top_percent": {"O 2p": 40, "Sn 5p": 29, "Sn 5s": 27, "the rest": 4}, "shares_within_0.3_eV_of_the_conduction_band_bottom_percent": {"Sn 5p": 66, "O 2p": 19, "Sn 5s": 1, "the rest": 14}, "shares_of_the_highest_filled_state_percent": {"O 2p": 35, "Sn 5s": 32, "Sn 5p": 30, "the rest": 3}, "shares_of_the_lowest_empty_state_percent": {"Sn 5p": 69, "O 2p": 17, "the rest": 13}}, "ground_state": {"method": "r²SCAN+rVV10", "program": "our DFT code", "energy_above_hull_meV_per_atom": 53, "magnetic_order": "none"}, "notes_on_the_results": {"notes": ["The highest energy at which Rb 4p holds most of the states is −9.96 eV, and the next band begins 3.60 eV above that."]}, "run_times": {"this_property": ["Our DFT code, r²SCAN+rVV10 single point with density of states (10 atoms, 8×8×8 k-mesh, 17×17×17 k-mesh for the density of states): 93 s on 16 vCPUs (Intel Xeon)."]}}